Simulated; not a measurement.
{"formula": "Ba3ScB9O18", "space_group": "P6_3/m", "property": "band gap", "method": {"name": "HSE06, without phonons or spin–orbit coupling, but for the values that name the coupling", "program": "dft"}, "notes": ["HSE06's band edges were sought on its k-mesh, at points where the ground state's bands lie at or near their edges, and where its own levels pointed to a narrower gap. So a place that symmetry doesn't fix is usually taken from those bands, and is only rough.", "Coordinates of k are in the reciprocal axes of the conventional cell."], "values": {"band_gap_eV": 7.33, "gap_type": "indirect", "valence_top_at": "H", "conduction_bottom_at": "Γ", "least_direct_gap_eV": 7.49, "least_direct_gap_at": "near k = (0.41, 0.15, 0)", "band_gap_with_spin_orbit_eV": 7.31}, "structure": {"cell": {"a": 7.165, "c": 16.418}, "sites": [["Ba", "2a", 0, 0, 0.25], ["Ba", "4f", "1/3", "2/3", 0.1268], ["Sc", "2b", 0, 0, 0], ["B", "6h", 0.4947, 0.115, 0.25], ["B", "12i", 0.1691, 0.4447, 0.5787], ["O", "6h", 0.0844, 0.4163, 0.25], ["O", "6h", 0.4564, 0.2894, 0.25], ["O", "12i", 0.012, 0.2413, 0.5781], ["O", "12i", 0.1199, 0.6116, 0.5785]], "relaxed_in": "r²SCAN", "starting_structure": "a calculated one from the Materials Project"}, "ground_state": {"method": "r²SCAN", "program": "dft", "energy_above_hull_meV_per_atom": 1, "band_gap_eV": 5.97, "magnetic_order": "none"}, "notes_on_the_results": {"notes": ["The gap with spin–orbit coupling is HSE06's, less the 0.02 eV that the coupling takes from the gap in r²SCAN on this structure."], "on_the_method": {"known_error": "In our tests on 19 crystals other than halides to which it gave over 6 eV, HSE06 missed the measured gap, mostly an edge of absorption, by 0.65 eV on average, and was usually too narrow."}}, "run_times": {"this_property": ["HSE06 single point with band energies (62 atoms, 18 k-points, bands at 3 k-points): 69 s on 32 vCPUs (AMD EPYC).", "r²SCAN+SOC single point with band energies (62 atoms, 32 k-points, with a search for the band edges over many further k-points): 52 s on 16 vCPUs (AMD EPYC).", "Together these used 51 vCPU-minutes.", "Of these, the runs added for a study of the band edges with spin–orbit coupling (methods run: r²SCAN+SOC) used 14 vCPU-minutes.", "A calculation may also rest on runs that weren't added for it."]}}